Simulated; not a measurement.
{"formula": "CaRuO3", "space_group": "Pnma", "property": "surface energy and work function", "of": {"face": "(0 1 0)", "terminations": ["CaO, with O at 1.54 Å beneath it as cut", "O, with Ru at 0.37 Å beneath it as cut"]}, "method": {"name": "r²SCAN on a slab", "program": "dft", "known_error": "In our r²SCAN tests on four faces of Fe and Ni, work functions were 0.25 to 1.0 eV too low, and Fe's mean surface energy matched measurement; other magnets' are untested."}, "notes": ["The slab was started in the crystal's magnetic order, and no other was tried at the face.", "The surface stress is rough: in our test on one face of a metal, it went from 0.8 to 1.9 N/m with the mesh and the thickness.", "The moments are sizes, for each element's outermost atoms, however deep those lie. Each is within a sphere whose radius is about 0.4 of its atom's shortest bond, so a change in that bond at the face changes the value by that alone.", "The cut breaks 20.3 Ca–O (2.33 to 2.67 Å) and 6.8 Ru–O (1.99 Å) bonds per nm², for the two new faces together.", "The slab's two sides differ, so its energy and stress are their means, and any pair of numbers is in the order of the terminations.", "The slab is bare and stoichiometric. A learned potential (PET-OMat) chose its cut and starting positions, from which r²SCAN relaxed it, with its middle held. A reconstruction may have been missed, and no other thickness was tried.", "The remaining notes are on the crystal's structure and ground state.", "Without a U, r²SCAN can turn an insulating oxide or halide with moments into a metal.", "r²SCAN can give a metal moments that are too large, or that the real one lacks, and can choose the wrong order."], "caution": "The crystal's structure or ground state is in some doubt; see the notes after the results.", "values": {"mean_surface_energy_J_per_m2": 1.41, "work_function_eV": [2.54, 4.83], "mean_tensile_surface_stress_averaged_over_directions_N_per_m": 1.0, "outer_atoms_move_out_from_slab_middle_A": [{"Ca": -0.21, "O": 0.02}, {"O": -0.08}], "moment_within_spheres_of_topmost_atoms_μB": [{"Ru": 1.12}, {"Ru": 1.06}], "their_moment_within_spheres_in_the_crystal_μB": [{"Ru": 1.14}, {"Ru": 1.14}]}, "structure": {"cell": {"a": 5.548, "b": 7.655, "c": 5.338}, "sites": [["Ca", "4c", 0.0599, 0.25, 0.4836], ["Ru", "4a", 0, 0, 0], ["O", "4c", 0.4735, 0.25, 0.5963], ["O", "8d", 0.2024, 0.5482, 0.6976]], "relaxed_in": "r²SCAN", "starting_structure": "a measured one from the Crystallography Open Database", "slab": {"atoms": 40, "thickness_A": 15.3, "surface_cell": {"a": 5.34, "b": 5.55, "gamma": 90.0}}}, "ground_state": {"method": "r²SCAN", "program": "dft", "energy_above_hull_meV_per_atom": 0, "magnetic_order": "ferromagnetic"}, "notes_on_the_results": {"notes": ["The remaining notes are on the crystal's structure and ground state.", "The ground state leaves out spin–orbit coupling, which is strong on Ru, and can change or remove the moments, and with them the order and any gap."]}, "run_times": {"this_property": ["The learned potential PET-OMat, first guess at the structure, which DFT may not use (20 atoms): 10 s on 4 vCPUs (AMD EPYC).", "The learned potential PET-OMat, screening and relaxations of candidate slabs, 4 runs: from 68 s (at most 96 atoms, 1 face) to 5.9 min (at most 96 atoms, 11 faces) on 16 vCPUs, summing to 13 min.", "r²SCAN relaxation in a fixed cell, 3 runs (40 atoms, spin-polarised, cell with vacuum): from 6.2 min (35 k-points, 5 steps) to 12 min (35 k-points, 7 steps) on 16 vCPUs (AMD EPYC), summing to 25 min.", "r²SCAN single point, 6 runs (spin-polarised): from 58 s (20 atoms, 990 k-points) to 4.7 min (40 atoms, 88 k-points, cell with vacuum) on 16 vCPUs, summing to 15 min.", "Together these used 14 vCPU-hours.", "These runs were for 3 cuts of its faces together."]}}